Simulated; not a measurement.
{"series": "Wet etching of SiF–NH at a corner of the cage Si₄(NH)₆, whose other corners bear H, with 3 further water molecules", "what_changes": "the etchant", "about": "These values are gathered from the members' own records, and the series may have further members that aren't given here. A pair of members is compared in the methods that have both. The methods disagree on it if two put it in opposite orders, each by more than any stated margin, and it's otherwise too close to tell if one is within that margin. Signs are counted likewise. A percentage is null where the mean size is within the margin. Agreement between methods doesn't show that they're right.", "quantities": [{"quantity": "the free-energy barrier at 25 °C, in kJ/mol, as the largest rise from the separate reactants, their complex or an intermediate", "methods_and_checks": ["Each cluster is a free molecule, whose name gives the bond that breaks after a dash, or as atoms 1 and 2 of its SMILES, and one step's rate isn't a film's etch rate. The functionals' values are def2-TZVPD single points by PySCF 2.15.1, in SMD water unless another continuum is named, on B3LYP-D4's structures, which a learned potential proposed, and with B3LYP-D4's vibrations. Any CCSD(T) is Psi4 1.11's DLPNO, with MP2's correction to the basis limit and ωB97M-V's solvation. The separate reactants are the cluster alone, and the etchant with its waters, each at 1 mol/L but for water, which is pure. Every method's barrier is along the path whose top is the lowest found by ωB97M-V, though it may start from a minimum beside that path, and every method's highest free energy is on that same path, which needn't be the lowest by the other methods. These calculations missed their check against measurements. ωB97M-V's barriers are 13 kJ/mol (17%) off on average for molecules in water, and order 49 of 53 clearly different pairs rightly, but its differences are about as far off as the measured ones are large. Against films' etch rates it's 27 kJ/mol (30%) off for Si, Ge and their compounds, and 44 (54%) too low for metals' oxides. It orders only 24 of 35 clear pairs of films rightly, and wrongly makes nitride faster than silica in dilute HF, and Ge slower than Si in H₂O₂.", {"for": ["OH⁻", "H₃O⁺ (hydrolysis)", "water, helped by H₃PO₄"], "about": "Water's own path also runs in such a bath, so a barrier above water's doesn't mean that this etchant slows the step."}, {"for": ["HF with H₃O⁺"], "about": "The etchant's parts start together, and the cost of bringing them together from a dilute bath is left out."}], "members": [{"member": "water", "note": "Associative.", "ωB97M-V": 76.7, "PBE0-D3(BJ)": 68.4, "r²SCAN-D4": 61.5, "LC-ωPBE-D3(BJ)": 68.9, "ωB97M-V in C-PCM": 89.0}, {"member": "OH⁻", "note": "Associative.", "ωB97M-V": 51.0, "PBE0-D3(BJ)": 54.5, "r²SCAN-D4": 48.1, "LC-ωPBE-D3(BJ)": 56.3, "ωB97M-V in C-PCM": 51.3}, {"member": "H₃O⁺ (hydrolysis)", "note": "Associative.", "ωB97M-V": 13.0, "PBE0-D3(BJ)": 20.4, "r²SCAN-D4": 13.2, "LC-ωPBE-D3(BJ)": 18.1, "ωB97M-V in C-PCM": 10.8}, {"member": "HF", "note": "Associative.", "ωB97M-V": 31.8, "PBE0-D3(BJ)": 36.5, "r²SCAN-D4": 30.5, "LC-ωPBE-D3(BJ)": 31.5, "ωB97M-V in C-PCM": 41.0}, {"member": "F⁻", "note": "Associative.", "ωB97M-V": 59.1, "PBE0-D3(BJ)": 58.8, "r²SCAN-D4": 54.4, "LC-ωPBE-D3(BJ)": 61.1, "ωB97M-V in C-PCM": 61.8}, {"member": "HF₂⁻", "note": "Associative.", "ωB97M-V": 45.8, "PBE0-D3(BJ)": 46.4, "r²SCAN-D4": 36.7, "LC-ωPBE-D3(BJ)": 45.3, "ωB97M-V in C-PCM": 54.4}, {"member": "HF with H₃O⁺", "note": "Associative. Its zero leaves out the coming together of HF and H₃O⁺ from a dilute bath, whose free energy is +21 kJ/mol by ωB97M-V at 1 mol/L, from three waters round each.", "ωB97M-V": 11.8, "PBE0-D3(BJ)": 15.9, "r²SCAN-D4": 10.1, "LC-ωPBE-D3(BJ)": 12.9, "ωB97M-V in C-PCM": 14.9}, {"member": "H₃PO₄", "note": "Associative.", "ωB97M-V": 24.9, "PBE0-D3(BJ)": 27.9, "r²SCAN-D4": 24.2, "LC-ωPBE-D3(BJ)": 21.0, "ωB97M-V in C-PCM": 34.8}, {"member": "water, helped by H₃PO₄", "note": "Associative. Its record lists a doubt.", "ωB97M-V": 23.0, "PBE0-D3(BJ)": 17.0, "r²SCAN-D4": 21.8, "LC-ωPBE-D3(BJ)": 13.5, "ωB97M-V in C-PCM": 33.7}], "agreement": {"margin": 4.0, "all methods": {"on_each_member's_sign": {"agree": 9, "disagree": 0}, "on_each_pair's_order": {"agree": 30, "disagree": 2, "too_close_to_tell": 4}}, "PBE0-D3(BJ) against ωB97M-V": {"on_each_member's_sign": {"agree": 9, "disagree": 0}, "on_each_pair's_order": {"agree": 32, "disagree": 0, "too_close_to_tell": 4}, "mean_difference": 0.967, "mean_absolute_difference_as_percent_of_the_mean_size": 11.2, "mean_absolute_difference_in_changes_between_members_as_percent_of_their_mean_size": 22.5}, "r²SCAN-D4 against ωB97M-V": {"on_each_member's_sign": {"agree": 9, "disagree": 0}, "on_each_pair's_order": {"agree": 34, "disagree": 0, "too_close_to_tell": 2}, "mean_difference": -4.07, "mean_absolute_difference_as_percent_of_the_mean_size": 11.0, "mean_absolute_difference_in_changes_between_members_as_percent_of_their_mean_size": 20.1}, "LC-ωPBE-D3(BJ) against ωB97M-V": {"on_each_member's_sign": {"agree": 9, "disagree": 0}, "on_each_pair's_order": {"agree": 31, "disagree": 1, "too_close_to_tell": 4}, "mean_difference": -0.944, "mean_absolute_difference_as_percent_of_the_mean_size": 10.5, "mean_absolute_difference_in_changes_between_members_as_percent_of_their_mean_size": 23.4}, "ωB97M-V in C-PCM against ωB97M-V": {"on_each_member's_sign": {"agree": 9, "disagree": 0}, "on_each_pair's_order": {"agree": 33, "disagree": 0, "too_close_to_tell": 3}, "mean_difference": 6.07, "mean_absolute_difference_as_percent_of_the_mean_size": 17.5, "mean_absolute_difference_in_changes_between_members_as_percent_of_their_mean_size": 23.1}}}, {"quantity": "the path's highest free energy above the separate reactants at 25 °C, in kJ/mol", "methods_and_checks": ["Each cluster is a free molecule, whose name gives the bond that breaks after a dash, or as atoms 1 and 2 of its SMILES, and one step's rate isn't a film's etch rate. The functionals' values are def2-TZVPD single points by PySCF 2.15.1, in SMD water unless another continuum is named, on B3LYP-D4's structures, which a learned potential proposed, and with B3LYP-D4's vibrations. Any CCSD(T) is Psi4 1.11's DLPNO, with MP2's correction to the basis limit and ωB97M-V's solvation. The separate reactants are the cluster alone, and the etchant with its waters, each at 1 mol/L but for water, which is pure. Every method's barrier is along the path whose top is the lowest found by ωB97M-V, though it may start from a minimum beside that path, and every method's highest free energy is on that same path, which needn't be the lowest by the other methods. These calculations missed their check against measurements. ωB97M-V's barriers are 13 kJ/mol (17%) off on average for molecules in water, and order 49 of 53 clearly different pairs rightly, but its differences are about as far off as the measured ones are large. Against films' etch rates it's 27 kJ/mol (30%) off for Si, Ge and their compounds, and 44 (54%) too low for metals' oxides. It orders only 24 of 35 clear pairs of films rightly, and wrongly makes nitride faster than silica in dilute HF, and Ge slower than Si in H₂O₂.", {"for": ["OH⁻", "H₃O⁺ (hydrolysis)", "water, helped by H₃PO₄"], "about": "Water's own path also runs in such a bath, so a barrier above water's doesn't mean that this etchant slows the step."}, {"for": ["HF with H₃O⁺"], "about": "The etchant's parts start together, and the cost of bringing them together from a dilute bath is left out."}], "members": [{"member": "water", "ωB97M-V": 76.7, "PBE0-D3(BJ)": 68.4, "r²SCAN-D4": 61.5, "LC-ωPBE-D3(BJ)": 68.9, "ωB97M-V in C-PCM": 89.0}, {"member": "OH⁻", "ωB97M-V": 51.0, "PBE0-D3(BJ)": 54.5, "r²SCAN-D4": 48.1, "LC-ωPBE-D3(BJ)": 56.3, "ωB97M-V in C-PCM": 51.3}, {"member": "H₃O⁺ (hydrolysis)", "ωB97M-V": 13.0, "PBE0-D3(BJ)": 12.9, "r²SCAN-D4": 12.5, "LC-ωPBE-D3(BJ)": 12.4, "ωB97M-V in C-PCM": 9.5}, {"member": "HF", "ωB97M-V": 31.8, "PBE0-D3(BJ)": 36.5, "r²SCAN-D4": 30.5, "LC-ωPBE-D3(BJ)": 31.5, "ωB97M-V in C-PCM": 41.0}, {"member": "F⁻", "ωB97M-V": 59.1, "PBE0-D3(BJ)": 58.8, "r²SCAN-D4": 54.4, "LC-ωPBE-D3(BJ)": 61.1, "ωB97M-V in C-PCM": 61.8}, {"member": "HF₂⁻", "ωB97M-V": 45.8, "PBE0-D3(BJ)": 46.4, "r²SCAN-D4": 36.7, "LC-ωPBE-D3(BJ)": 45.3, "ωB97M-V in C-PCM": 54.4}, {"member": "HF with H₃O⁺", "ωB97M-V": -4.9, "PBE0-D3(BJ)": -4.5, "r²SCAN-D4": -4.8, "LC-ωPBE-D3(BJ)": -6.1, "ωB97M-V in C-PCM": -11.7}, {"member": "H₃PO₄", "ωB97M-V": 24.9, "PBE0-D3(BJ)": 22.3, "r²SCAN-D4": 22.0, "LC-ωPBE-D3(BJ)": 17.6, "ωB97M-V in C-PCM": 34.8}, {"member": "water, helped by H₃PO₄", "ωB97M-V": 23.0, "PBE0-D3(BJ)": 17.0, "r²SCAN-D4": 21.8, "LC-ωPBE-D3(BJ)": 13.5, "ωB97M-V in C-PCM": 33.7}], "agreement": {"margin": 4.0, "all methods": {"on_each_member's_sign": {"agree": 9, "disagree": 0}, "on_each_pair's_order": {"agree": 33, "disagree": 0, "too_close_to_tell": 3}}, "PBE0-D3(BJ) against ωB97M-V": {"on_each_member's_sign": {"agree": 9, "disagree": 0}, "on_each_pair's_order": {"agree": 35, "disagree": 0, "too_close_to_tell": 1}, "mean_difference": -0.9, "mean_absolute_difference_as_percent_of_the_mean_size": 8.0, "mean_absolute_difference_in_changes_between_members_as_percent_of_their_mean_size": 16.2}, "r²SCAN-D4 against ωB97M-V": {"on_each_member's_sign": {"agree": 9, "disagree": 0}, "on_each_pair's_order": {"agree": 35, "disagree": 0, "too_close_to_tell": 1}, "mean_difference": -4.19, "mean_absolute_difference_as_percent_of_the_mean_size": 11.5, "mean_absolute_difference_in_changes_between_members_as_percent_of_their_mean_size": 17.7}, "LC-ωPBE-D3(BJ) against ωB97M-V": {"on_each_member's_sign": {"agree": 9, "disagree": 0}, "on_each_pair's_order": {"agree": 34, "disagree": 0, "too_close_to_tell": 2}, "mean_difference": -2.21, "mean_absolute_difference_as_percent_of_the_mean_size": 10.4, "mean_absolute_difference_in_changes_between_members_as_percent_of_their_mean_size": 19.1}, "ωB97M-V in C-PCM against ωB97M-V": {"on_each_member's_sign": {"agree": 9, "disagree": 0}, "on_each_pair's_order": {"agree": 34, "disagree": 0, "too_close_to_tell": 2}, "mean_difference": 4.82, "mean_absolute_difference_as_percent_of_the_mean_size": 19.4, "mean_absolute_difference_in_changes_between_members_as_percent_of_their_mean_size": 26.7}}}, {"quantity": "the free energy of the whole reaction with the neutral reagent, between separate molecules with no explicit water at 25 °C, in kJ/mol", "methods_and_checks": ["Each cluster is a free molecule, whose name gives the bond that breaks after a dash, or as atoms 1 and 2 of its SMILES, and one step's rate isn't a film's etch rate. The functionals' values are def2-TZVPD single points by PySCF 2.15.1, in SMD water unless another continuum is named, on B3LYP-D4's structures, which a learned potential proposed, and with B3LYP-D4's vibrations. Any CCSD(T) is Psi4 1.11's DLPNO, with MP2's correction to the basis limit and ωB97M-V's solvation. The separate reactants are the cluster alone, and the etchant with its waters, each at 1 mol/L but for water, which is pure.", "Against eight measured equilibria, ωB97M-V's net reactions are 28 kJ/mol (109%) too favourable for the four in which HF replaces a borate's OH, and 6 (47%) off on average for the rest.", {"for": ["HF"], "about": "Against the NBS tables (Wagman et al., J. Phys. Chem. Ref. Data 11, Suppl. 2, 1982), ωB97M-V in SMD hydrates a lone HF 14 kJ/mol (43%) too weakly, and a water 4 kJ/mol (16%) too strongly, which by itself makes the side with HF too high."}], "members": [{"member": "water", "ωB97M-V": -88.1, "PBE0-D3(BJ)": -91.2, "r²SCAN-D4": -98.9, "LC-ωPBE-D3(BJ)": -86.7, "CCSD(T)": -89.2, "ωB97M-V in C-PCM": -91.0}, {"member": "HF", "ωB97M-V": -132.8, "PBE0-D3(BJ)": -130.0, "r²SCAN-D4": -142.4, "LC-ωPBE-D3(BJ)": -128.1, "CCSD(T)": -135.7, "ωB97M-V in C-PCM": -134.0}, {"member": "H₃PO₄", "note": "The form of N[SiH]1N[SiH]2N[SiH](N1)N[Si](F)(OP(=O)(O)O)N2 that is used has NH₃(Si) and O(P) in place of the named form's NH₂(Si) and OH(P), since none was found that is clearly lower by ωB97M-V.", "ωB97M-V": -135.8, "PBE0-D3(BJ)": -142.2, "r²SCAN-D4": -147.6, "LC-ωPBE-D3(BJ)": -144.0, "CCSD(T)": -136.6, "ωB97M-V in C-PCM": -125.8}], "agreement": {"margin": 4.0, "all methods": {"on_each_member's_sign": {"agree": 3, "disagree": 0}, "on_each_pair's_order": {"agree": 2, "disagree": 1}}, "PBE0-D3(BJ) against ωB97M-V": {"on_each_member's_sign": {"agree": 3, "disagree": 0}, "on_each_pair's_order": {"agree": 2, "disagree": 0, "too_close_to_tell": 1}, "mean_difference": -2.23, "mean_absolute_difference_as_percent_of_the_mean_size": 3.4, "mean_absolute_difference_in_changes_between_members_as_percent_of_their_mean_size": 19.3}, "r²SCAN-D4 against ωB97M-V": {"on_each_member's_sign": {"agree": 3, "disagree": 0}, "on_each_pair's_order": {"agree": 2, "disagree": 0, "too_close_to_tell": 1}, "mean_difference": -10.7, "mean_absolute_difference_as_percent_of_the_mean_size": 9.0, "mean_absolute_difference_in_changes_between_members_as_percent_of_their_mean_size": 4.6}, "LC-ωPBE-D3(BJ) against ωB97M-V": {"on_each_member's_sign": {"agree": 3, "disagree": 0}, "on_each_pair's_order": {"agree": 2, "disagree": 0, "too_close_to_tell": 1}, "mean_difference": -0.7, "mean_absolute_difference_as_percent_of_the_mean_size": 4.0, "mean_absolute_difference_in_changes_between_members_as_percent_of_their_mean_size": 27.0}, "CCSD(T) against ωB97M-V": {"on_each_member's_sign": {"agree": 3, "disagree": 0}, "on_each_pair's_order": {"agree": 2, "disagree": 0, "too_close_to_tell": 1}, "mean_difference": -1.6, "mean_absolute_difference_as_percent_of_the_mean_size": 1.3, "mean_absolute_difference_in_changes_between_members_as_percent_of_their_mean_size": 4.4}, "ωB97M-V in C-PCM against ωB97M-V": {"on_each_member's_sign": {"agree": 3, "disagree": 0}, "on_each_pair's_order": {"agree": 2, "disagree": 0, "too_close_to_tell": 1}, "mean_difference": 1.97, "mean_absolute_difference_as_percent_of_the_mean_size": 4.0, "mean_absolute_difference_in_changes_between_members_as_percent_of_their_mean_size": 27.0}}}]}